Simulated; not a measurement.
{"formula": "TiW3Fe8", "space_group": "P3m1", "property": "magnetocrystalline anisotropy and orbital moments", "method": {"name": "r²SCAN with spin–orbit coupling, in the projected form, by second variation, summed by tetrahedra, without the spins' canting", "program": "dft", "known_error": "On 20 ferromagnetic metals in our tests, given their measured structures and orders, it had the measured easy direction for 16 and the anisotropy constant within a factor of two for 10, but another order can reverse its sign. r²SCAN has no unique form for spins that can tilt. On 60 random magnets with small cells, in the DFT code but with smearing, older PAW data and coarser k-meshes, the spin–orbit part in its multicollinear form, which we trust less, differed from the projected form's by a median of 21%, and had the other sign for 6."}, "notes": ["With so heavy an element, second variation can be a third off a self-consistent result.", "The anisotropy is for 0 K, and includes the dipolar energy. We haven't tested the orbital moments against measurements.", "An element's sites are numbered as they come in the structure.", "The remaining notes are on the crystal's structure and ground state.", "r²SCAN puts the magnetic metals Cr, Fe and Co too low in energy beside many of their compounds, so one that has been made can seem unstable, most of all where that element is among its competing phases.", "r²SCAN can give a metal moments that are too large, or that the real one lacks, and can choose the wrong order."], "caution": "Some of these results are doubtful; see the notes after them.", "structure": {"cell": {"a": 4.795, "c": 7.812}, "sites": [["Ti", "1a", 0, 0, 0], ["W", "1a", 0, 0, 0.3854], ["W", "1b", "1/3", "2/3", 0.4985], ["W", "1b", "1/3", "2/3", 0.8729], ["Fe", "1c", "2/3", "1/3", 0.4378], ["Fe", "1c", "2/3", "1/3", 0.9375], ["Fe", "3d", 0.4971, 0.5029, 0.1878], ["Fe", "3d", 0.8362, 0.1638, 0.6891]], "relaxed_in": "r²SCAN", "starting_structure": "a calculated one from the Alexandria database"}, "values": {"anisotropy_constant_MJ_per_m3": -0.45, "anisotropy_energy_meV_per_magnetic_atom": -0.054, "easy_plane_at_right_angles_to": "c", "direction_is_clear_of_the_k_point_error": false, "spin_magnetisation_T": 1.46, "orbital_moments_μB": {"spins along c": {"Ti": -0.022, "W1": -0.044, "W2": -0.049, "W3": -0.128, "Fe1": 0.106, "Fe2": 0.068, "Fe3": 0.04, "Fe4": 0.062}, "spins along a": {"Ti": -0.041, "W1": -0.082, "W2": -0.065, "W3": -0.101, "Fe1": 0.051, "Fe2": 0.043, "Fe3": 0.064, "Fe4": 0.069}}}, "ground_state": {"method": "r²SCAN", "program": "dft", "energy_above_hull_meV_per_atom": 132, "magnetic_order": "ferromagnetic"}, "notes_on_the_results": {"notes": ["Spin–orbit coupling is added to the collinear state by second variation. In r²SCAN the spin moments within atomic spheres are Ti −0.41, W1 0.06, W2 0.16, W3 0.04, Fe1 2.69, Fe2 2.56, Fe3 2.55, Fe4 2.59 μB. The magnetic atoms are taken to be those of Fe1, Fe2, Fe3 and Fe4.", "The spins come out lying in the plane at right angles to c. Along c they cost 0.054 meV per magnetic atom more, so K = −0.45 MJ/m³, to within about 0.29 from the k-points and how they are summed. K is too near its error, so which direction is easier isn't settled.", "In meV per magnetic atom, the energy along a less that along c is made of −0.125 from spin–orbit coupling in second variation with smearing, +0.071 from removing the smearing and +0.000 from the dipolar fields between the atoms (without a sample's shape). Half the change in each element's spin–orbit energy is Ti +0.010, W −0.126, Fe +0.006. That splits what two elements cause together equally between them, and would add up to the first part if second order were exact. The shares leave out what removing the smearing adds, so they are at best a rough guide to which element causes the anisotropy.", "Orbital moments are means over a site's atoms, projected on orthogonalised (Löwdin) atomic orbitals, in second variation, and positive where parallel to the atom's spin.", "The anisotropy field 2|K|/M would be 0.77 T, but no field, magnetic hardness or energy product is given as a value, since K's sign isn't settled.", "The dipolar part is summed over the spin density of the run without spin–orbit coupling. It leaves out each atom's field on itself, taking an atom to be all the points that lie nearest to it.", "In its projected form, r²SCAN sees the spin density only along the direction that is being tested, so a tilt of the spins away from that direction has no exchange field. Symmetry lets the spins cant when they lie along some of these directions. The projected form leaves out the energy of that canting, which can exceed the whole anisotropy, and reverse its sign.", "The finest k-mesh has 7,776 points. The directions' energies are summed on it by tetrahedra, which have no smearing but converge more slowly with the k-mesh. The density, the spin and orbital moments and the elements' shares have a Gaussian smearing of 0.1 eV. The PAW data and the cutoff, of 561 eV, are the defaults of the DFT code."]}, "run_times": {"this_property": ["r²SCAN single point (12 atoms, 288 k-points, spin-polarised): 59 s on 8 vCPUs (Intel Xeon).", "NumPy and SciPy, dipolar sum over the spin density: 8 s on 8 vCPUs (Intel Xeon).", "r²SCAN single point with force-theorem magnetic anisotropy, continued from the converged state, 2 runs (12 atoms, 288 k-points, spin-polarised): 6.7 min (2,304-point k-mesh for the non-self-consistent bands) and 12 min (7,776-point k-mesh for the non-self-consistent bands) on 8 vCPUs (Intel Xeon).", "Together these used 2.7 vCPU-hours."]}}